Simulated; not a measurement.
{"material": "Fd-3m ZrMo₂(110) on P4₂/mnm IrO₂(100)", "family": "joints between two conductors", "design": {"substrate": "IrO2", "film": "ZrMo2", "fit": 1}, "method": "One abrupt interface between two stoichiometric slabs in vacuum, at 0 K, with the film strained to the substrate. Indices are on the axes of each space group's standard setting. Each crystal was relaxed beforehand in r²SCAN+rVV10 in VASP. The learned potential PET-MAD ranked its faces and endings, and with D3 chose the arrangement, and but for magnetic metals and some other magnets set the film's thinning and inner displacements and each slab's far face, which DFT holds as they are. r²SCAN+rVV10 in our DFT code (PAW, 480 eV, dipole correction) relaxed up to 6 Å on each side of the interface, and the same atoms of each slab alone, for up to three pairs of endings. The values are those of the pair with the highest work of separation less the cost of its two cuts, which is the potential's less what the bare slabs gain in DFT.", "check_against_measurements": {"summary": "The works were compared with published values for 30 pairs. The 6 pairs of solid elements, whose values rest on estimated surface energies, were 0.27 J/m² off (root mean square), but the 24 of a metal on a carbide, nitride or boride, mostly measured as liquid drops and then raised by 28% (the median by which the solid metals' calculated surface energies exceed their liquids' measured surface tensions), were 1.3 J/m² too high on average, and their differences hardly beat predicting none (1.15 against 1.26 J/m²). The work functions of 41 faces, nearly all of elements, were 0.31 eV off, and 0.11 eV too low on average. Works between other compounds, and the distance, are unchecked. About a fifth of the library was added after this comparison: most of its magnets, ordered alloys and semimetals, every crystal of over 24 atoms, and those with Pr, Nd or a noble gas.", "properties": {"work of separation": {"bar": "missed, with an error in a change of 1.18 J/m², against a bar of 0.45 and 1.44 for predicting no change", "least_change_taken_as_resolved": "1.45 J/m²"}, "contact potential": {"bar": "missed, with an error in a change of 0.41 eV, against a bar of 0.30 and 0.82 for predicting no change", "least_change_taken_as_resolved": "0.45 eV"}}}, "warnings": ["Nothing tests how far the two crystals would react in time, or whether this interface could be grown. Other faces, endings or oxygen contents can give very different values."], "caution": "Some of these results are doubtful; see the notes after them.", "substrate": {"formula": "IrO2", "space_group": "P4_2/mnm", "lattice_lengths_A": [4.47, 4.47, 3.159], "face": "(100)", "cells_in_the_ending": 1, "outer_planes_before_relaxing": "O, Ir at 0.9 Å, O at 1.7 Å, O at 2.2 Å", "on_the_relaxed_bare_face": "each element's outermost atom lies at a depth of 0.0 Å for O and 0.9 Å for Ir", "bare_work_function_eV": 6.18}, "film": {"formula": "ZrMo2", "space_group": "Fd-3m", "lattice_lengths_A": [7.587, 7.587, 7.587], "face": "(110)", "cells_in_the_ending": 1, "outer_planes_before_relaxing": "Mo₂, Zr₂Mo₂ at 1.3 Å, Mo₂ at 2.7 Å", "on_the_relaxed_bare_face": "each element's outermost atom lies at a depth of 0.0 Å for Mo and 1.2 Å for Zr", "note": "The lattice lengths are the unstrained crystal's, and the bare levels the strained film's.", "bare_work_function_eV": 3.9}, "fit": "1 cell of ZrMo₂(110) on 3 of IrO₂(100), with [1-10] along [01-1], in 42.4 Å² and 84 atoms; the film is strained by +2.1% and +2.0% in the plane and −1.9% along its normal", "values": {"work_of_separation_J_per_m2": 6.04, "shortest_distance_across_A": 1.95, "contact_potential_eV": -2.28}, "standard_errors": {"work_of_separation_J_per_m2": 0.07, "shortest_distance_across_A": 0.01}, "definitions": {"work_of_separation_J_per_m2": "The energy to part the interface into two relaxed slabs, with the film still strained.", "shortest_distance_across_A": "The shortest distance between an atom of the substrate and one of the film.", "contact_potential_eV": "The film's work function less the substrate's, on the bare faces that join.", "standard_errors": "Rough allowances for tied endings, a field in a slab, charge in r²SCAN's bands or a semimetal's gap on the k-mesh. They aren't statistical, and leave out the method's own error."}, "search": ["the learned potential PET-MAD, with D3's dispersion, relaxed 32 placings of 3 pairs of endings, and has a work of separation of 5.76 J/m² for this one", "IrO₂ ends, before relaxing and in one cell of its face, in O, Ir at 0.9 Å, O at 1.7 Å, O at 2.2 Å", "ZrMo₂ ends, before relaxing and in one cell of its face, in Mo₂, Zr₂Mo₂ at 1.3 Å, Mo₂ at 2.7 Å"], "other_endings": ["in the same DFT with ZrMo₂ ending in Zr₂Mo₂, Mo₂ at 1.3 Å, Zr₂Mo₂ at 2.7 Å, which ranks 0.12 J/m² behind: contact potential −2.28 eV and work of separation 5.90 J/m², with a bare work function of 3.90 eV for ZrMo₂ and Mo–O nearest across (its joined cell's furthest atom, of O, moved 1.63 Å; less sure, for a rearranged joined cell and the start of a reaction or of mixing)", "in the same DFT with ZrMo₂ ending in Mo, Zr₂Mo₂ at 1.3 Å, Mo₂ at 2.7 Å (the cut goes through a plane of Mo₂, and leaves it partly filled, with Mo), which ranks 0.62 J/m² behind: contact potential −2.08 eV and work of separation 5.41 J/m², with a bare work function of 4.11 eV for ZrMo₂ and Mo–O nearest across (its joined cell's furthest atom, of Mo, moved 0.45 Å)", "another pair of endings ties with the first, in this ranking or in the potential's alone, so its values could have come first"], "bonding": "shortest distance across 1.95 Å (Mo–O, the film's atom first); contacts within 1.17 times their covalent radii and 0.7 Å of both atoms' shortest: Mo–O 21.2 per nm² at 1.95–2.57 Å, Zr–O 4.7 per nm² at 2.01–2.14 Å, Mo–Ir 14.2 per nm² at 2.39–2.66 Å", "structure": {"cell_A": [[3.159, 4.47, 0.0], [-6.318, 4.47, 0.0], [0.0, 0.0, 38.4]], "symbols": "O Ir O O Ir O O Ir O O Ir O O Ir O O Ir O O Ir O O Ir O O Ir O O Ir O O Ir O O Ir O O Ir O O Ir O O Ir O O Ir O O Ir O O Ir O Zr Zr Mo Mo Mo Mo Zr Zr Mo Mo Mo Mo Zr Zr Mo Mo Mo Mo Zr Zr Mo Mo Mo Mo Zr Zr Mo Mo Mo Mo", "substrate_atoms": 54, "positions_from_the_learned_potential_A": [[-3.16, 6.13, 6.62], [-1.58, 6.67, 7.62], [-3.16, 7.59, 8.47], [-1.58, 5.36, 9.02], [-3.16, 4.48, 9.86], [-4.74, 3.61, 10.73], [-3.16, 5.85, 11.25], [-1.58, 6.71, 12.12], [-3.16, 7.56, 12.97], [-1.58, 5.32, 13.5], [-3.16, 4.47, 14.36], [-4.73, 3.58, 15.18], [-3.14, 5.81, 15.78], [-1.56, 6.73, 16.6], [-3.14, 7.62, 17.38], [-1.46, 5.61, 18.28], [-3.15, 4.74, 19.25], [-2.2, 7.55, 19.96], [-0.0, 1.66, 6.62], [-4.74, 6.67, 7.62], [-0.0, 3.12, 8.47], [-4.74, 5.36, 9.02], [0.0, 0.01, 9.86], [1.58, 3.61, 10.73], [-0.0, 1.38, 11.25], [1.58, 2.24, 12.12], [0.0, 3.09, 12.97], [-4.74, 5.32, 13.5], [-3.16, 8.93, 14.36], [1.58, 3.56, 15.17], [-0.0, 1.34, 15.77], [1.59, 2.25, 16.6], [-0.0, 3.12, 17.4], [-4.74, 5.58, 18.31], [-0.02, 0.04, 18.96], [1.65, 3.6, 19.72], [-0.0, 6.13, 6.62], [-1.58, 2.2, 7.62], [-3.16, 3.12, 8.47], [1.58, 5.36, 9.02], [0.0, 4.48, 9.86], [-1.58, 3.61, 10.73], [-0.0, 5.85, 11.25], [-1.58, 2.24, 12.12], [-3.16, 3.09, 12.97], [1.58, 5.32, 13.5], [-0.0, 4.46, 14.36], [-1.59, 3.6, 15.22], [0.01, 5.81, 15.78], [-1.58, 2.23, 16.61], [-3.18, 3.07, 17.62], [1.62, 5.41, 18.1], [0.06, 4.45, 18.94], [-1.69, 3.37, 19.62], [1.8, 4.78, 31.78], [-1.45, 3.73, 31.78], [-2.98, 6.49, 31.76], [-4.57, 4.25, 31.75], [0.98, 2.0, 30.72], [-0.63, 6.49, 30.72], [-3.01, 4.82, 29.31], [-2.97, 8.14, 29.31], [-1.41, 2.01, 29.37], [0.17, 4.24, 29.37], [-0.61, 6.47, 28.01], [0.95, 2.02, 28.01], [1.74, 4.81, 26.72], [-1.41, 3.68, 26.72], [-2.99, 6.48, 26.71], [-4.57, 4.24, 26.71], [0.96, 2.01, 25.4], [-0.62, 6.48, 25.4], [-2.99, 4.81, 24.12], [-2.97, 8.14, 24.07], [-1.4, 2.02, 24.1], [0.2, 4.26, 24.11], [-0.56, 6.5, 22.74], [0.98, 1.99, 22.8], [1.7, 4.84, 21.44], [-1.37, 3.81, 21.56], [-2.89, 6.37, 21.49], [-4.54, 4.16, 21.51], [0.94, 1.9, 20.3], [-0.41, 6.8, 19.74]], "relaxed_positions_A": [[-3.16, 6.13, 6.62], [-1.58, 6.67, 7.62], [-3.16, 7.59, 8.47], [-1.58, 5.36, 9.02], [-3.16, 4.48, 9.86], [-4.74, 3.61, 10.73], [-3.16, 5.85, 11.25], [-1.58, 6.71, 12.12], [-3.16, 7.56, 12.97], [-1.58, 5.32, 13.5], [-3.16, 4.47, 14.36], [-4.73, 3.58, 15.19], [-3.15, 5.8, 15.76], [-1.57, 6.7, 16.61], [-3.16, 7.56, 17.37], [-1.49, 5.63, 18.34], [-3.08, 5.0, 19.58], [-2.17, 7.61, 20.01], [-0.0, 1.66, 6.62], [-4.74, 6.67, 7.62], [-0.0, 3.12, 8.47], [-4.74, 5.36, 9.02], [0.0, 0.01, 9.86], [1.58, 3.61, 10.73], [-0.0, 1.38, 11.25], [1.58, 2.24, 12.12], [0.0, 3.09, 12.97], [-4.74, 5.32, 13.5], [-3.16, 8.93, 14.35], [1.59, 3.57, 15.15], [-0.01, 1.37, 15.72], [1.57, 2.22, 16.56], [0.01, 3.15, 17.34], [-4.81, 5.52, 18.18], [-0.07, -0.01, 18.86], [1.6, 3.51, 19.7], [-0.0, 6.13, 6.62], [-1.58, 2.2, 7.62], [-3.16, 3.12, 8.47], [1.58, 5.36, 9.02], [0.0, 4.48, 9.86], [-1.58, 3.61, 10.73], [-0.0, 5.85, 11.25], [-1.58, 2.24, 12.12], [-3.16, 3.09, 12.97], [1.58, 5.32, 13.5], [-0.0, 4.47, 14.36], [-1.58, 3.62, 15.21], [0.01, 5.83, 15.78], [-1.58, 2.24, 16.59], [-3.15, 3.04, 17.68], [1.59, 5.38, 17.99], [0.05, 4.48, 18.95], [-0.99, 2.85, 19.78], [1.89, 4.78, 31.84], [-1.36, 3.73, 31.84], [-2.89, 6.49, 31.81], [-4.48, 4.25, 31.8], [1.07, 2.01, 30.77], [-0.54, 6.49, 30.77], [-2.91, 4.82, 29.36], [-2.88, 8.14, 29.36], [-1.32, 2.01, 29.42], [0.26, 4.25, 29.42], [-0.51, 6.47, 28.07], [1.04, 2.02, 28.07], [1.84, 4.81, 26.77], [-1.31, 3.68, 26.77], [-2.9, 6.48, 26.77], [-4.48, 4.25, 26.77], [1.05, 2.01, 25.46], [-0.53, 6.48, 25.45], [-2.89, 4.82, 24.18], [-2.91, 8.15, 24.13], [-1.32, 2.02, 24.13], [0.27, 4.25, 24.12], [-0.5, 6.51, 22.84], [1.03, 1.99, 22.83], [1.7, 4.81, 21.4], [-1.36, 3.81, 21.51], [-2.86, 6.44, 21.62], [-4.5, 4.19, 21.64], [0.93, 1.72, 20.17], [-0.37, 6.94, 19.65]], "largest_force_eV_per_A": 0.023}, "notes_on_the_results": {"warnings": ["The crystals have begun to react or mix, and the values include that. These atoms have lost at least half of their shortest bonds to their own crystal, and are bonded to the other: 1 Ir of IrO₂ (from O to Mo), 1 O of IrO₂ (from Ir to Mo) and 1 O of IrO₂ (from Ir to Zr)."]}, "run_times": ["structure search with the learned potential PET-MAD and D3 (84 atoms): 268 s on 16 vCPUs (AMD EPYC).", "r²SCAN+rVV10 relaxation of a slab in our DFT code, 8 runs (30 to 84 atoms): 54 to 677 s each on 16 vCPUs (AMD EPYC, Intel Xeon).", "r²SCAN+rVV10 single point of a slab in our DFT code, 7 runs (30 to 84 atoms): 21 to 155 s each on 16 vCPUs (AMD EPYC, Intel Xeon)."]}